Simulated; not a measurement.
{"formula": "Ti0.7Mn2.3AlC", "space_group": "Pm-3m", "property": "random alloy", "of": {"alloy": "(Ti1-xMnx)3AlC", "x": 0.767}, "method": {"name": "r²SCAN on a special quasirandom cell of 50 atoms, at 0 K and without the entropy of mixing", "program": "The DFT code, and icet 4.0 for the arrangement", "known_error": "We have no test on such alloys, and in our tests on eight alloys of two metals, the mixing energy missed the measured or fitted one by 17 meV per atom on average, and by 48 in Cu–Au."}, "notes": ["In our tests on metals, r²SCAN made strong magnets' moments 14% too large on average, and gave moments to many that have no magnetic order, which can also shift a mixing energy.", "The distances are means over each shared site's 2 nearest atoms.", "Our list of phases has no other structure of this formula, so none was compared."], "structure": {"cell": {"a": 4.016}, "sites": [[{"Ti": 0.233, "Mn": 0.767}, "3c", 0, 0.5, 0.5], ["Al", "1a", 0, 0, 0], ["C", "1b", 0.5, 0.5, 0.5]], "relaxed_in": "r²SCAN", "starting_structure": "one between the relaxed Ti3AlC and Mn3AlC, both begun in the structure of Ti3AlC, which is a calculated one from the Materials Project"}, "values": {"mixing_energy_meV_per_atom": 17.4, "interaction_parameter_eV_per_shared_site": 0.162, "formation_energy_eV_per_atom": -0.28, "net_spin_moment_μB_per_atom": null, "mean_sizes_of_spin_moments_in_atomic_spheres_μB": {"Mn": 2.87, "Ti": 0.13, "Al": 0.05, "C": 0.07}, "density_g_per_cm3": 5.1, "volume_Å3_per_atom": 12.95, "volume_above_vegards_law_percent": 0.7, "mean_nearest_neighbour_distances_Å": {"Ti–C": 2.07, "Mn–C": 1.99}}, "ground_state": {"method": "r²SCAN", "program": "dft", "energy_above_hull_meV_per_atom": 148}, "notes_on_the_results": {"notes": ["Among measured and predicted phases the hull is of MnAl (P4/mmm), Mn4C (Pm-3m), TiC (Fm-3m) and Mn3Al (I4/mmm), and lies 131 meV per atom below the end members in this structure, from which the mixing energy is taken.", "The mixing energy takes the end members on the cell's own k-points, and would be 17.4 meV per atom with them on their usual meshes. In our tests on small cells of metals, the k-points left errors of up to 4 meV per atom in the mixing energy.", "The cell's spins were started in the antiferromagnetic order that was found for Mn3AlC. No other start was tried, so a lower state may exist, and a real alloy's spins may be disordered. The mixing energy is taken from each end member's own lowest state, which for Ti3AlC has no moments.", "The cell's net moment of 0.14 μB per atom doesn't count as a value, since it depends on how this one arrangement shares the atoms between the two directions of spin.", "The structure is the supercell's average, in Ti3AlC's symmetry, and the atoms lie up to 0.12 Å from its sites. A learned potential took the relaxation's first steps, and DFT finished it.", "The formation energy is relative to antiferromagnetic δ-Mn (lower in r²SCAN than its usual form), ω-Ti (lower in r²SCAN than its usual form), fcc Al and graphite."]}, "run_times": {"this_property": ["r²SCAN single point, 23 runs: from 3 s (5 atoms, 500 k-points, spin-polarised, light settings) to 19 s (10 atoms, 432 k-points, spin-polarised, light settings) on 4 vCPUs, summing to 3.1 min.", "r²SCAN single point, 4 runs: from 9 s (5 atoms, 1,500 k-points) to 4.3 min (50 atoms, 150 k-points, spin-polarised) on 16 vCPUs (AMD EPYC), summing to 5.1 min.", "r²SCAN relaxation, 2 runs (5 atoms): 6 s (500 k-points, 4 steps) and 11 s (686 k-points, spin-polarised, 7 steps) on 4 vCPUs (AMD EPYC).", "r²SCAN relaxation, 2 runs (spin-polarised, 6 steps): 10 s (10 atoms, 294 k-points) and 6.0 min (50 atoms, 75 k-points) on 16 vCPUs (AMD EPYC).", "r²SCAN single point with band energies (5 atoms, 686 k-points, bands at 118 k-points): 6 s on 4 vCPUs (AMD EPYC).", "r²SCAN single point with band energies (10 atoms, 1,024 k-points, bands at 186 k-points, spin-polarised): 16 s on 16 vCPUs (AMD EPYC).", "The learned potential PET-OMat, first guess at the structure, which DFT may not use (5 atoms): 9 s on 4 vCPUs (AMD EPYC).", "The learned potential PET-OMat, relaxations of the shaken end members, with the choice of their supercell (50 atoms): 34 s on 4 vCPUs (AMD EPYC).", "icet and the learned potential PET-OMat, search for a special quasirandom structure, and its relaxation to start DFT from (50 atoms): 26 s on 4 vCPUs (Intel Xeon).", "Together these used 3.4 vCPU-hours.", "Its runs, timed or not, include those on its pure end members."]}}